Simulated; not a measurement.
{"formula": "BaS", "space_group": "Fm-3m", "property": "the electronic and static permittivities, Born charges and optical vibrations at Γ", "method": {"name": "the dielectric response, starting from the crystal as relaxed in PBE", "program": "our DFT code", "run_in": "PBE", "as_run": ["Our DFT code calculated the response to a field and the vibrations at Γ by perturbation theory in PBE, for the relaxed crystal."], "by_quantity": ["birefringence: PBE, of the electrons alone, at long wavelengths; in size", "refractive index: PBE, of the electrons alone, at long wavelengths"], "in_general": "Perturbation theory gives the electronic permittivity and, except in most magnets, the Born charges. Where it can't take the ground state's functional, another stands in. Harmonic vibrations give the ions' part. Against measurements, r²SCAN's electronic permittivity was typically 5% off (HSE06's 2%), at worst 31% high or 66% low, and the top frequency 3%. Across 120 crystals, r²SCAN's static permittivity was typically 4% off below 20, and 21% above. Our DFT code gives the electrons' response and force constants. A repeat uses VASP. Our own scripts take slopes where runs give only forces or Berry phases, impose symmetry and sum rules, find the modes, and apply Gonze and Lee's formulas."}, "notes": ["Our DFT code calculated the response to a field and the vibrations at Γ by perturbation theory in PBE, for the relaxed crystal."], "values": {"electronic_permittivity": 4.74, "static_permittivity": 15.3, "refractive_index": 2.178, "birefringence": 0, "lowest_optical_vibration_at_Γ_in_cm⁻¹": 135, "highest_vibration_at_Γ_without_the_longitudinal_shift_in_cm⁻¹": 135, "highest_vibration_at_Γ_with_the_longitudinal_shift_in_cm⁻¹": 243}, "structure": {"cell": {"a": 6.429}, "sites": [["Ba", "4a", 0, 0, 0], ["S", "4b", 0.5, 0.5, 0.5]], "relaxed_in": "PBE", "starting_structure": "a measured one from the Crystallography Open Database"}, "notes_on_the_results": {"notes": ["Electronic permittivity ε∞, with the ions held: 4.74. Well below the gap and above the vibrations, the mean gives a refractive index of 2.178.", "Born charges in e, as means over directions: Ba +2.60, S −2.60.", "Static permittivity, with the ions free and the cell held: 15.3. The ions' part comes from the vibration at 135 cm⁻¹, whose kinetic energy is 81% S and 19% Ba.", "Optical vibrations at Γ, without the longitudinal shift, in cm⁻¹: 135* (×3). Those marked * are infrared-active. With the field that a long polar wave brings, the highest frequency in any direction is 243 cm⁻¹."]}, "run_times": {"this_calculation": ["Our DFT code, PBE DFPT Γ-point phonons, permittivity and Born charges with their ground state (2 atoms, 6×6×6 k-mesh, 6×6×6 k-mesh for the field's response in a reduced basis): 24 s on 4 vCPUs (Intel Xeon)."]}}